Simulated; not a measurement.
{"series": "F, at the dangling bond that H115 leaves in a stack of SiO₂ on Si(001) (model 3), and in stacks of the same bonding, by the channel's share of Ge", "what_changes": "the channel's share of Ge", "about": "These values are gathered from the members' own records, and the series may have further members that aren't given here. A pair of members is compared in the methods that have both. The methods disagree on it if two put it in opposite orders, each by more than any stated margin, and it's otherwise too close to tell if one is within that margin. Signs are counted likewise. A percentage is null where the mean size is within the margin. Agreement between methods doesn't show that they're right.", "quantities": [{"quantity": "the binding energy against the free atoms or radicals, in eV, with the Fermi level at mid-gap in the material that each member names", "methods_and_checks": [{"for": ["0%: a dangling bond on O, backed by one Si, with Si"], "about": "Plane-wave PAW DFT, with waves that fade out about a cutoff of 510 eV and end at 561, the one k-point (¼, ¼, ¼) and 0.01 eV of Gaussian smearing. The meta-GGA r²SCAN and the screened hybrid HSE06 each relaxed all the atoms, at a fixed lattice. The learned potential PET-MAD proposed the forms. Each defect is in its lowest held charge, and a group such as OH is whole unless a note says otherwise. A layer's band edges are calculated apart, in the same functional on a k-mesh, and lined up by the potential at its inner atoms. They are the bulk material's, and lack a thin layer's confinement, though a monolayer's are those of the lone sheet. A crystal's have r²SCAN's shift from spin–orbit coupling, which nothing else has, and a glass's lie in the tails of its bands. Against 10 measured activation energies of H₂'s reaction with dangling bonds and of the H's loss, with zero-point terms, HSE06 was 0.35 eV off on average (16% of their size). That missed our marks, but beat predicting no change between like cases. The others' mean misses were: HISS 0.36 eV (17%), r²SCAN 0.39 eV (18%). At the Si and Ge of a channel, its barriers counted from H₂ in the gas were on average 0.33 eV too low (21%), and its energies to free an H atom 0.48 eV too high (18%). Some of the measured barriers count from H₂ dissolved in the oxide, which could move that first error by 0.1 eV (6%) either way. Those are all in Si, SiGe, SiC or SiO₂, and no other material's, passivant's or step's energy was checked. r²SCAN's anharmonic X–H stretches were on average 2.6% from 12 measured ones, some of them on free surfaces. That failed our check, as it did no better between like cases than predicting no change. Against 10 measured levels of dangling bonds at Si and SiC under SiO₂, HSE06 was 0.58 eV off on average (28% of the gap). That failed our check, as it did no better between like cases than predicting no change. On Si its +1/0 levels were on average 0.31 eV too low (28%), and its 0/−1 levels 0.13 eV too high (12%). Against 46 measured levels of main-group defects in bulk crystals, placed in the middle of such stacks' channels, HSE06 gave a value for 43, and was 0.13 eV off on average (7% of the gap). That missed our marks, but beat predicting no change between like cases. Against 24 measured levels of transition metals placed likewise, HSE06 was 0.18 eV off on average (13% of the gap). That passed our check. Against 9 measured levels in insulators, which are less surely assigned, HSE06 gave a value for 7, and was 0.54 eV off on average (8% of the insulator's calculated gap), mostly too low. That missed our marks, but beat predicting no change between like cases. Against 36 measured valence offsets at insulators, HSE06 was 0.73 eV off on average (36% of their size), mostly too low. That missed our marks, but beat predicting no change between like cases. HSE06's isotropic hyperfine couplings were a median of 22% from 9 measured ones. That missed our marks, but beat predicting no change between like cases. For SiO₂ on Si(001) (model 3), the HSE06 barrier for holes from Si into amorphous SiO₂, as a mean over its interfaces, is 0.69 eV (15%) under the median of 4 laboratories' measurements. For SiO₂ on Si(001) (model 3), the HSE06 barrier for electrons from the valence edge of Si into amorphous SiO₂, as a mean over its interfaces, is 0.55 eV (13%) under the median of 2 laboratories' measurements. On SiO₂ on Si(001) (model 3): The disorder of so small a cell leaves a built-in field of about 0.5 V/nm in the film, in HSE06, which shifts its levels with depth."}, {"for": ["25%: a dangling bond on O, backed by one Si, with Si₀.₇₅Ge₀.₂₅"], "about": "Plane-wave PAW DFT, with waves that fade out about a cutoff of 510 eV and end at 561, the one k-point (¼, ¼, ¼) and 0.01 eV of Gaussian smearing. The meta-GGA r²SCAN and the screened hybrid HSE06 each relaxed all the atoms, at a fixed lattice. The learned potential PET-MAD proposed the forms. Each defect is in its lowest held charge, and a group such as OH is whole unless a note says otherwise. A layer's band edges are calculated apart, in the same functional on a k-mesh, and lined up by the potential at its inner atoms. They are the bulk material's, and lack a thin layer's confinement, though a monolayer's are those of the lone sheet. A crystal's have r²SCAN's shift from spin–orbit coupling, which nothing else has, and a glass's lie in the tails of its bands. Against 10 measured activation energies of H₂'s reaction with dangling bonds and of the H's loss, with zero-point terms, HSE06 was 0.35 eV off on average (16% of their size). That missed our marks, but beat predicting no change between like cases. The others' mean misses were: HISS 0.36 eV (17%), r²SCAN 0.39 eV (18%). At the Si and Ge of a channel, its barriers counted from H₂ in the gas were on average 0.33 eV too low (21%), and its energies to free an H atom 0.48 eV too high (18%). Some of the measured barriers count from H₂ dissolved in the oxide, which could move that first error by 0.1 eV (6%) either way. Those are all in Si, SiGe, SiC or SiO₂, and no other material's, passivant's or step's energy was checked. r²SCAN's anharmonic X–H stretches were on average 2.6% from 12 measured ones, some of them on free surfaces. That failed our check, as it did no better between like cases than predicting no change. Against 10 measured levels of dangling bonds at Si and SiC under SiO₂, HSE06 was 0.58 eV off on average (28% of the gap). That failed our check, as it did no better between like cases than predicting no change. On Si its +1/0 levels were on average 0.31 eV too low (28%), and its 0/−1 levels 0.13 eV too high (12%). Against 46 measured levels of main-group defects in bulk crystals, placed in the middle of such stacks' channels, HSE06 gave a value for 43, and was 0.13 eV off on average (7% of the gap). That missed our marks, but beat predicting no change between like cases. Against 24 measured levels of transition metals placed likewise, HSE06 was 0.18 eV off on average (13% of the gap). That passed our check. Against 9 measured levels in insulators, which are less surely assigned, HSE06 gave a value for 7, and was 0.54 eV off on average (8% of the insulator's calculated gap), mostly too low. That missed our marks, but beat predicting no change between like cases. Against 36 measured valence offsets at insulators, HSE06 was 0.73 eV off on average (36% of their size), mostly too low. That missed our marks, but beat predicting no change between like cases. HSE06's isotropic hyperfine couplings were a median of 22% from 9 measured ones. That missed our marks, but beat predicting no change between like cases. On SiO₂ on strained Si₀.₇₅Ge₀.₂₅(001): The disorder of so small a cell leaves a built-in field of about 0.5 V/nm in the film, in HSE06, which shifts its levels with depth. The alloy's order has two planes of pure Si and two of half Ge in turn, which a trend with depth will follow. The three planes beside interface 2 have no Ge."}], "members": [{"member": "0%: a dangling bond on O, backed by one Si, with Si", "note": "At mid-gap HSE06 has the charge −1 when bare, and −1 with the passivant. The stack was built round an H atom at this site, so a larger passivant may have less room than one that was there as the insulator grew. In HSE06's charge −1 the passivant has left the defect's own atoms, and bonds to Si124. In HSE06's charge −2 the passivant has left the defect's own atoms, and bonds to Si124. With the passivant: In HSE06's charge −1 and −2 every held start rebonded, so that the defect left the site at which it was made, or spread into the glass. A level to a charge that stayed includes that rearrangement, which needn't be undone when the carrier returns.", "HSE06": 2.34, "HISS": 2.35, "r²SCAN": 2.61}, {"member": "25%: a dangling bond on O, backed by one Si, with Si₀.₇₅Ge₀.₂₅", "note": "At mid-gap HSE06 has the charge −1 when bare, and −1 with the passivant. The stack was built round an H atom at this site, so a larger passivant may have less room than one that was there as the insulator grew. In HSE06's charge −1 the passivant has left the defect's own atoms, and bonds to Si124. In HSE06's charge −2 the passivant has left the defect's own atoms, and bonds to Si124. Bare: In HSE06 charge 0 has a partly filled orbital. With the passivant: In HSE06's charge −1 and −2 every held start rebonded, so that the defect left the site at which it was made, or spread into the glass. A level to a charge that stayed includes that rearrangement, which needn't be undone when the carrier returns.", "HSE06": 2.34, "HISS": 2.36, "r²SCAN": 2.61}], "agreement": {"margin": 0.05, "all methods": {"on_each_member's_sign": {"agree": 2, "disagree": 0}, "on_each_pair's_order": {"agree": 0, "disagree": 0, "too_close_to_tell": 1}}, "HISS against HSE06": {"on_each_member's_sign": {"agree": 2, "disagree": 0}, "on_each_pair's_order": {"agree": 0, "disagree": 0, "too_close_to_tell": 1}, "mean_difference": 0.015, "mean_absolute_difference_as_percent_of_the_mean_size": 0.6, "mean_absolute_difference_in_changes_between_members_as_percent_of_their_mean_size": null}, "r²SCAN against HSE06": {"on_each_member's_sign": {"agree": 2, "disagree": 0}, "on_each_pair's_order": {"agree": 0, "disagree": 0, "too_close_to_tell": 1}, "mean_difference": 0.27, "mean_absolute_difference_as_percent_of_the_mean_size": 11.5, "mean_absolute_difference_in_changes_between_members_as_percent_of_their_mean_size": null}}}, {"quantity": "the energy that passivation takes up, in eV, with atoms exchanged with their elements and the Fermi level at mid-gap in the material that each member names", "methods_and_checks": [{"for": ["0%: a dangling bond on O, backed by one Si, with Si"], "about": "Plane-wave PAW DFT, with waves that fade out about a cutoff of 510 eV and end at 561, the one k-point (¼, ¼, ¼) and 0.01 eV of Gaussian smearing. The meta-GGA r²SCAN and the screened hybrid HSE06 each relaxed all the atoms, at a fixed lattice. The learned potential PET-MAD proposed the forms. Each defect is in its lowest held charge, and a group such as OH is whole unless a note says otherwise. A layer's band edges are calculated apart, in the same functional on a k-mesh, and lined up by the potential at its inner atoms. They are the bulk material's, and lack a thin layer's confinement, though a monolayer's are those of the lone sheet. A crystal's have r²SCAN's shift from spin–orbit coupling, which nothing else has, and a glass's lie in the tails of its bands. Against 10 measured activation energies of H₂'s reaction with dangling bonds and of the H's loss, with zero-point terms, HSE06 was 0.35 eV off on average (16% of their size). That missed our marks, but beat predicting no change between like cases. The others' mean misses were: HISS 0.36 eV (17%), r²SCAN 0.39 eV (18%). At the Si and Ge of a channel, its barriers counted from H₂ in the gas were on average 0.33 eV too low (21%), and its energies to free an H atom 0.48 eV too high (18%). Some of the measured barriers count from H₂ dissolved in the oxide, which could move that first error by 0.1 eV (6%) either way. Those are all in Si, SiGe, SiC or SiO₂, and no other material's, passivant's or step's energy was checked. r²SCAN's anharmonic X–H stretches were on average 2.6% from 12 measured ones, some of them on free surfaces. That failed our check, as it did no better between like cases than predicting no change. Against 10 measured levels of dangling bonds at Si and SiC under SiO₂, HSE06 was 0.58 eV off on average (28% of the gap). That failed our check, as it did no better between like cases than predicting no change. On Si its +1/0 levels were on average 0.31 eV too low (28%), and its 0/−1 levels 0.13 eV too high (12%). Against 46 measured levels of main-group defects in bulk crystals, placed in the middle of such stacks' channels, HSE06 gave a value for 43, and was 0.13 eV off on average (7% of the gap). That missed our marks, but beat predicting no change between like cases. Against 24 measured levels of transition metals placed likewise, HSE06 was 0.18 eV off on average (13% of the gap). That passed our check. Against 9 measured levels in insulators, which are less surely assigned, HSE06 gave a value for 7, and was 0.54 eV off on average (8% of the insulator's calculated gap), mostly too low. That missed our marks, but beat predicting no change between like cases. Against 36 measured valence offsets at insulators, HSE06 was 0.73 eV off on average (36% of their size), mostly too low. That missed our marks, but beat predicting no change between like cases. HSE06's isotropic hyperfine couplings were a median of 22% from 9 measured ones. That missed our marks, but beat predicting no change between like cases. For SiO₂ on Si(001) (model 3), the HSE06 barrier for holes from Si into amorphous SiO₂, as a mean over its interfaces, is 0.69 eV (15%) under the median of 4 laboratories' measurements. For SiO₂ on Si(001) (model 3), the HSE06 barrier for electrons from the valence edge of Si into amorphous SiO₂, as a mean over its interfaces, is 0.55 eV (13%) under the median of 2 laboratories' measurements. On SiO₂ on Si(001) (model 3): The disorder of so small a cell leaves a built-in field of about 0.5 V/nm in the film, in HSE06, which shifts its levels with depth."}, {"for": ["25%: a dangling bond on O, backed by one Si, with Si₀.₇₅Ge₀.₂₅"], "about": "Plane-wave PAW DFT, with waves that fade out about a cutoff of 510 eV and end at 561, the one k-point (¼, ¼, ¼) and 0.01 eV of Gaussian smearing. The meta-GGA r²SCAN and the screened hybrid HSE06 each relaxed all the atoms, at a fixed lattice. The learned potential PET-MAD proposed the forms. Each defect is in its lowest held charge, and a group such as OH is whole unless a note says otherwise. A layer's band edges are calculated apart, in the same functional on a k-mesh, and lined up by the potential at its inner atoms. They are the bulk material's, and lack a thin layer's confinement, though a monolayer's are those of the lone sheet. A crystal's have r²SCAN's shift from spin–orbit coupling, which nothing else has, and a glass's lie in the tails of its bands. Against 10 measured activation energies of H₂'s reaction with dangling bonds and of the H's loss, with zero-point terms, HSE06 was 0.35 eV off on average (16% of their size). That missed our marks, but beat predicting no change between like cases. The others' mean misses were: HISS 0.36 eV (17%), r²SCAN 0.39 eV (18%). At the Si and Ge of a channel, its barriers counted from H₂ in the gas were on average 0.33 eV too low (21%), and its energies to free an H atom 0.48 eV too high (18%). Some of the measured barriers count from H₂ dissolved in the oxide, which could move that first error by 0.1 eV (6%) either way. Those are all in Si, SiGe, SiC or SiO₂, and no other material's, passivant's or step's energy was checked. r²SCAN's anharmonic X–H stretches were on average 2.6% from 12 measured ones, some of them on free surfaces. That failed our check, as it did no better between like cases than predicting no change. Against 10 measured levels of dangling bonds at Si and SiC under SiO₂, HSE06 was 0.58 eV off on average (28% of the gap). That failed our check, as it did no better between like cases than predicting no change. On Si its +1/0 levels were on average 0.31 eV too low (28%), and its 0/−1 levels 0.13 eV too high (12%). Against 46 measured levels of main-group defects in bulk crystals, placed in the middle of such stacks' channels, HSE06 gave a value for 43, and was 0.13 eV off on average (7% of the gap). That missed our marks, but beat predicting no change between like cases. Against 24 measured levels of transition metals placed likewise, HSE06 was 0.18 eV off on average (13% of the gap). That passed our check. Against 9 measured levels in insulators, which are less surely assigned, HSE06 gave a value for 7, and was 0.54 eV off on average (8% of the insulator's calculated gap), mostly too low. That missed our marks, but beat predicting no change between like cases. Against 36 measured valence offsets at insulators, HSE06 was 0.73 eV off on average (36% of their size), mostly too low. That missed our marks, but beat predicting no change between like cases. HSE06's isotropic hyperfine couplings were a median of 22% from 9 measured ones. That missed our marks, but beat predicting no change between like cases. On SiO₂ on strained Si₀.₇₅Ge₀.₂₅(001): The disorder of so small a cell leaves a built-in field of about 0.5 V/nm in the film, in HSE06, which shifts its levels with depth. The alloy's order has two planes of pure Si and two of half Ge in turn, which a trend with depth will follow. The three planes beside interface 2 have no Ge."}], "members": [{"member": "0%: a dangling bond on O, backed by one Si, with Si", "note": "At mid-gap HSE06 has the charge −1 when bare, and −1 with the passivant. The stack was built round an H atom at this site, so a larger passivant may have less room than one that was there as the insulator grew. In HSE06's charge −1 the passivant has left the defect's own atoms, and bonds to Si124. In HSE06's charge −2 the passivant has left the defect's own atoms, and bonds to Si124. With the passivant: In HSE06's charge −1 and −2 every held start rebonded, so that the defect left the site at which it was made, or spread into the glass. A level to a charge that stayed includes that rearrangement, which needn't be undone when the carrier returns.", "HSE06": -1.56, "HISS": -1.7, "r²SCAN": -1.75}, {"member": "25%: a dangling bond on O, backed by one Si, with Si₀.₇₅Ge₀.₂₅", "note": "At mid-gap HSE06 has the charge −1 when bare, and −1 with the passivant. The stack was built round an H atom at this site, so a larger passivant may have less room than one that was there as the insulator grew. In HSE06's charge −1 the passivant has left the defect's own atoms, and bonds to Si124. In HSE06's charge −2 the passivant has left the defect's own atoms, and bonds to Si124. Bare: In HSE06 charge 0 has a partly filled orbital. With the passivant: In HSE06's charge −1 and −2 every held start rebonded, so that the defect left the site at which it was made, or spread into the glass. A level to a charge that stayed includes that rearrangement, which needn't be undone when the carrier returns.", "HSE06": -1.57, "HISS": -1.71, "r²SCAN": -1.76}], "agreement": {"margin": 0.05, "all methods": {"on_each_member's_sign": {"agree": 2, "disagree": 0}, "on_each_pair's_order": {"agree": 0, "disagree": 0, "too_close_to_tell": 1}}, "HISS against HSE06": {"on_each_member's_sign": {"agree": 2, "disagree": 0}, "on_each_pair's_order": {"agree": 0, "disagree": 0, "too_close_to_tell": 1}, "mean_difference": -0.14, "mean_absolute_difference_as_percent_of_the_mean_size": 8.9, "mean_absolute_difference_in_changes_between_members_as_percent_of_their_mean_size": null}, "r²SCAN against HSE06": {"on_each_member's_sign": {"agree": 2, "disagree": 0}, "on_each_pair's_order": {"agree": 0, "disagree": 0, "too_close_to_tell": 1}, "mean_difference": -0.19, "mean_absolute_difference_as_percent_of_the_mean_size": 12.1, "mean_absolute_difference_in_changes_between_members_as_percent_of_their_mean_size": null}}}, {"quantity": "the level 0/−1 with the passivant, in eV over the valence edge of the material that each member names", "methods_and_checks": [{"for": ["0%: a dangling bond on O, backed by one Si, with Si"], "about": "Plane-wave PAW DFT, with waves that fade out about a cutoff of 510 eV and end at 561, the one k-point (¼, ¼, ¼) and 0.01 eV of Gaussian smearing. The meta-GGA r²SCAN and the screened hybrid HSE06 each relaxed all the atoms, at a fixed lattice. The learned potential PET-MAD proposed the forms. Each defect is in its lowest held charge, and a group such as OH is whole unless a note says otherwise. A layer's band edges are calculated apart, in the same functional on a k-mesh, and lined up by the potential at its inner atoms. They are the bulk material's, and lack a thin layer's confinement, though a monolayer's are those of the lone sheet. A crystal's have r²SCAN's shift from spin–orbit coupling, which nothing else has, and a glass's lie in the tails of its bands. Against 10 measured activation energies of H₂'s reaction with dangling bonds and of the H's loss, with zero-point terms, HSE06 was 0.35 eV off on average (16% of their size). That missed our marks, but beat predicting no change between like cases. The others' mean misses were: HISS 0.36 eV (17%), r²SCAN 0.39 eV (18%). At the Si and Ge of a channel, its barriers counted from H₂ in the gas were on average 0.33 eV too low (21%), and its energies to free an H atom 0.48 eV too high (18%). Some of the measured barriers count from H₂ dissolved in the oxide, which could move that first error by 0.1 eV (6%) either way. Those are all in Si, SiGe, SiC or SiO₂, and no other material's, passivant's or step's energy was checked. r²SCAN's anharmonic X–H stretches were on average 2.6% from 12 measured ones, some of them on free surfaces. That failed our check, as it did no better between like cases than predicting no change. Against 10 measured levels of dangling bonds at Si and SiC under SiO₂, HSE06 was 0.58 eV off on average (28% of the gap). That failed our check, as it did no better between like cases than predicting no change. On Si its +1/0 levels were on average 0.31 eV too low (28%), and its 0/−1 levels 0.13 eV too high (12%). Against 46 measured levels of main-group defects in bulk crystals, placed in the middle of such stacks' channels, HSE06 gave a value for 43, and was 0.13 eV off on average (7% of the gap). That missed our marks, but beat predicting no change between like cases. Against 24 measured levels of transition metals placed likewise, HSE06 was 0.18 eV off on average (13% of the gap). That passed our check. Against 9 measured levels in insulators, which are less surely assigned, HSE06 gave a value for 7, and was 0.54 eV off on average (8% of the insulator's calculated gap), mostly too low. That missed our marks, but beat predicting no change between like cases. Against 36 measured valence offsets at insulators, HSE06 was 0.73 eV off on average (36% of their size), mostly too low. That missed our marks, but beat predicting no change between like cases. HSE06's isotropic hyperfine couplings were a median of 22% from 9 measured ones. That missed our marks, but beat predicting no change between like cases. For SiO₂ on Si(001) (model 3), the HSE06 barrier for holes from Si into amorphous SiO₂, as a mean over its interfaces, is 0.69 eV (15%) under the median of 4 laboratories' measurements. For SiO₂ on Si(001) (model 3), the HSE06 barrier for electrons from the valence edge of Si into amorphous SiO₂, as a mean over its interfaces, is 0.55 eV (13%) under the median of 2 laboratories' measurements. On SiO₂ on Si(001) (model 3): The disorder of so small a cell leaves a built-in field of about 0.5 V/nm in the film, in HSE06, which shifts its levels with depth."}, {"for": ["25%: a dangling bond on O, backed by one Si, with Si₀.₇₅Ge₀.₂₅"], "about": "Plane-wave PAW DFT, with waves that fade out about a cutoff of 510 eV and end at 561, the one k-point (¼, ¼, ¼) and 0.01 eV of Gaussian smearing. The meta-GGA r²SCAN and the screened hybrid HSE06 each relaxed all the atoms, at a fixed lattice. The learned potential PET-MAD proposed the forms. Each defect is in its lowest held charge, and a group such as OH is whole unless a note says otherwise. A layer's band edges are calculated apart, in the same functional on a k-mesh, and lined up by the potential at its inner atoms. They are the bulk material's, and lack a thin layer's confinement, though a monolayer's are those of the lone sheet. A crystal's have r²SCAN's shift from spin–orbit coupling, which nothing else has, and a glass's lie in the tails of its bands. Against 10 measured activation energies of H₂'s reaction with dangling bonds and of the H's loss, with zero-point terms, HSE06 was 0.35 eV off on average (16% of their size). That missed our marks, but beat predicting no change between like cases. The others' mean misses were: HISS 0.36 eV (17%), r²SCAN 0.39 eV (18%). At the Si and Ge of a channel, its barriers counted from H₂ in the gas were on average 0.33 eV too low (21%), and its energies to free an H atom 0.48 eV too high (18%). Some of the measured barriers count from H₂ dissolved in the oxide, which could move that first error by 0.1 eV (6%) either way. Those are all in Si, SiGe, SiC or SiO₂, and no other material's, passivant's or step's energy was checked. r²SCAN's anharmonic X–H stretches were on average 2.6% from 12 measured ones, some of them on free surfaces. That failed our check, as it did no better between like cases than predicting no change. Against 10 measured levels of dangling bonds at Si and SiC under SiO₂, HSE06 was 0.58 eV off on average (28% of the gap). That failed our check, as it did no better between like cases than predicting no change. On Si its +1/0 levels were on average 0.31 eV too low (28%), and its 0/−1 levels 0.13 eV too high (12%). Against 46 measured levels of main-group defects in bulk crystals, placed in the middle of such stacks' channels, HSE06 gave a value for 43, and was 0.13 eV off on average (7% of the gap). That missed our marks, but beat predicting no change between like cases. Against 24 measured levels of transition metals placed likewise, HSE06 was 0.18 eV off on average (13% of the gap). That passed our check. Against 9 measured levels in insulators, which are less surely assigned, HSE06 gave a value for 7, and was 0.54 eV off on average (8% of the insulator's calculated gap), mostly too low. That missed our marks, but beat predicting no change between like cases. Against 36 measured valence offsets at insulators, HSE06 was 0.73 eV off on average (36% of their size), mostly too low. That missed our marks, but beat predicting no change between like cases. HSE06's isotropic hyperfine couplings were a median of 22% from 9 measured ones. That missed our marks, but beat predicting no change between like cases. On SiO₂ on strained Si₀.₇₅Ge₀.₂₅(001): The disorder of so small a cell leaves a built-in field of about 0.5 V/nm in the film, in HSE06, which shifts its levels with depth. The alloy's order has two planes of pure Si and two of half Ge in turn, which a trend with depth will follow. The three planes beside interface 2 have no Ge."}], "members": [{"member": "0%: a dangling bond on O, backed by one Si, with Si", "note": "The stack was built round an H atom at this site, so a larger passivant may have less room than one that was there as the insulator grew. In HSE06's charge −1 the passivant has left the defect's own atoms, and bonds to Si124. In HSE06's charge −2 the passivant has left the defect's own atoms, and bonds to Si124. With the passivant: In HSE06's charge −1 and −2 every held start rebonded, so that the defect left the site at which it was made, or spread into the glass. A level to a charge that stayed includes that rearrangement, which needn't be undone when the carrier returns.", "HSE06": -0.5, "HISS": -0.41, "TASK": -1.23, "r²SCAN": -0.98}, {"member": "25%: a dangling bond on O, backed by one Si, with Si₀.₇₅Ge₀.₂₅", "note": "The stack was built round an H atom at this site, so a larger passivant may have less room than one that was there as the insulator grew. In HSE06's charge −1 the passivant has left the defect's own atoms, and bonds to Si124. In HSE06's charge −2 the passivant has left the defect's own atoms, and bonds to Si124. Bare: In HSE06 charge 0 has a partly filled orbital. With the passivant: In HSE06's charge −1 and −2 every held start rebonded, so that the defect left the site at which it was made, or spread into the glass. A level to a charge that stayed includes that rearrangement, which needn't be undone when the carrier returns.", "HSE06": -0.81, "HISS": -0.73, "TASK": -1.52, "r²SCAN": -1.26}], "agreement": {"margin": 0.05, "HISS against HSE06": {"on_each_member's_sign": {"agree": 2, "disagree": 0}, "on_each_pair's_order": {"agree": 1, "disagree": 0}, "mean_difference": 0.085, "mean_absolute_difference_as_percent_of_the_mean_size": 13.0, "mean_absolute_difference_in_changes_between_members_as_percent_of_their_mean_size": 3.2}, "TASK against HSE06": {"on_each_member's_sign": {"agree": 2, "disagree": 0}, "on_each_pair's_order": {"agree": 1, "disagree": 0}, "mean_difference": -0.72, "mean_absolute_difference_as_percent_of_the_mean_size": 109.9, "mean_absolute_difference_in_changes_between_members_as_percent_of_their_mean_size": 6.5}, "r²SCAN against HSE06": {"on_each_member's_sign": {"agree": 2, "disagree": 0}, "on_each_pair's_order": {"agree": 1, "disagree": 0}, "mean_difference": -0.465, "mean_absolute_difference_as_percent_of_the_mean_size": 71.0, "mean_absolute_difference_in_changes_between_members_as_percent_of_their_mean_size": 9.7}}}, {"quantity": "the level −1/−2 with the passivant, in eV over the valence edge of the material that each member names", "methods_and_checks": [{"for": ["0%: a dangling bond on O, backed by one Si, with Si"], "about": "Plane-wave PAW DFT, with waves that fade out about a cutoff of 510 eV and end at 561, the one k-point (¼, ¼, ¼) and 0.01 eV of Gaussian smearing. The meta-GGA r²SCAN and the screened hybrid HSE06 each relaxed all the atoms, at a fixed lattice. The learned potential PET-MAD proposed the forms. Each defect is in its lowest held charge, and a group such as OH is whole unless a note says otherwise. A layer's band edges are calculated apart, in the same functional on a k-mesh, and lined up by the potential at its inner atoms. They are the bulk material's, and lack a thin layer's confinement, though a monolayer's are those of the lone sheet. A crystal's have r²SCAN's shift from spin–orbit coupling, which nothing else has, and a glass's lie in the tails of its bands. Against 10 measured activation energies of H₂'s reaction with dangling bonds and of the H's loss, with zero-point terms, HSE06 was 0.35 eV off on average (16% of their size). That missed our marks, but beat predicting no change between like cases. The others' mean misses were: HISS 0.36 eV (17%), r²SCAN 0.39 eV (18%). At the Si and Ge of a channel, its barriers counted from H₂ in the gas were on average 0.33 eV too low (21%), and its energies to free an H atom 0.48 eV too high (18%). Some of the measured barriers count from H₂ dissolved in the oxide, which could move that first error by 0.1 eV (6%) either way. Those are all in Si, SiGe, SiC or SiO₂, and no other material's, passivant's or step's energy was checked. r²SCAN's anharmonic X–H stretches were on average 2.6% from 12 measured ones, some of them on free surfaces. That failed our check, as it did no better between like cases than predicting no change. Against 10 measured levels of dangling bonds at Si and SiC under SiO₂, HSE06 was 0.58 eV off on average (28% of the gap). That failed our check, as it did no better between like cases than predicting no change. On Si its +1/0 levels were on average 0.31 eV too low (28%), and its 0/−1 levels 0.13 eV too high (12%). Against 46 measured levels of main-group defects in bulk crystals, placed in the middle of such stacks' channels, HSE06 gave a value for 43, and was 0.13 eV off on average (7% of the gap). That missed our marks, but beat predicting no change between like cases. Against 24 measured levels of transition metals placed likewise, HSE06 was 0.18 eV off on average (13% of the gap). That passed our check. Against 9 measured levels in insulators, which are less surely assigned, HSE06 gave a value for 7, and was 0.54 eV off on average (8% of the insulator's calculated gap), mostly too low. That missed our marks, but beat predicting no change between like cases. Against 36 measured valence offsets at insulators, HSE06 was 0.73 eV off on average (36% of their size), mostly too low. That missed our marks, but beat predicting no change between like cases. HSE06's isotropic hyperfine couplings were a median of 22% from 9 measured ones. That missed our marks, but beat predicting no change between like cases. For SiO₂ on Si(001) (model 3), the HSE06 barrier for holes from Si into amorphous SiO₂, as a mean over its interfaces, is 0.69 eV (15%) under the median of 4 laboratories' measurements. For SiO₂ on Si(001) (model 3), the HSE06 barrier for electrons from the valence edge of Si into amorphous SiO₂, as a mean over its interfaces, is 0.55 eV (13%) under the median of 2 laboratories' measurements. On SiO₂ on Si(001) (model 3): The disorder of so small a cell leaves a built-in field of about 0.5 V/nm in the film, in HSE06, which shifts its levels with depth."}, {"for": ["25%: a dangling bond on O, backed by one Si, with Si₀.₇₅Ge₀.₂₅"], "about": "Plane-wave PAW DFT, with waves that fade out about a cutoff of 510 eV and end at 561, the one k-point (¼, ¼, ¼) and 0.01 eV of Gaussian smearing. The meta-GGA r²SCAN and the screened hybrid HSE06 each relaxed all the atoms, at a fixed lattice. The learned potential PET-MAD proposed the forms. Each defect is in its lowest held charge, and a group such as OH is whole unless a note says otherwise. A layer's band edges are calculated apart, in the same functional on a k-mesh, and lined up by the potential at its inner atoms. They are the bulk material's, and lack a thin layer's confinement, though a monolayer's are those of the lone sheet. A crystal's have r²SCAN's shift from spin–orbit coupling, which nothing else has, and a glass's lie in the tails of its bands. Against 10 measured activation energies of H₂'s reaction with dangling bonds and of the H's loss, with zero-point terms, HSE06 was 0.35 eV off on average (16% of their size). That missed our marks, but beat predicting no change between like cases. The others' mean misses were: HISS 0.36 eV (17%), r²SCAN 0.39 eV (18%). At the Si and Ge of a channel, its barriers counted from H₂ in the gas were on average 0.33 eV too low (21%), and its energies to free an H atom 0.48 eV too high (18%). Some of the measured barriers count from H₂ dissolved in the oxide, which could move that first error by 0.1 eV (6%) either way. Those are all in Si, SiGe, SiC or SiO₂, and no other material's, passivant's or step's energy was checked. r²SCAN's anharmonic X–H stretches were on average 2.6% from 12 measured ones, some of them on free surfaces. That failed our check, as it did no better between like cases than predicting no change. Against 10 measured levels of dangling bonds at Si and SiC under SiO₂, HSE06 was 0.58 eV off on average (28% of the gap). That failed our check, as it did no better between like cases than predicting no change. On Si its +1/0 levels were on average 0.31 eV too low (28%), and its 0/−1 levels 0.13 eV too high (12%). Against 46 measured levels of main-group defects in bulk crystals, placed in the middle of such stacks' channels, HSE06 gave a value for 43, and was 0.13 eV off on average (7% of the gap). That missed our marks, but beat predicting no change between like cases. Against 24 measured levels of transition metals placed likewise, HSE06 was 0.18 eV off on average (13% of the gap). That passed our check. Against 9 measured levels in insulators, which are less surely assigned, HSE06 gave a value for 7, and was 0.54 eV off on average (8% of the insulator's calculated gap), mostly too low. That missed our marks, but beat predicting no change between like cases. Against 36 measured valence offsets at insulators, HSE06 was 0.73 eV off on average (36% of their size), mostly too low. That missed our marks, but beat predicting no change between like cases. HSE06's isotropic hyperfine couplings were a median of 22% from 9 measured ones. That missed our marks, but beat predicting no change between like cases. On SiO₂ on strained Si₀.₇₅Ge₀.₂₅(001): The disorder of so small a cell leaves a built-in field of about 0.5 V/nm in the film, in HSE06, which shifts its levels with depth. The alloy's order has two planes of pure Si and two of half Ge in turn, which a trend with depth will follow. The three planes beside interface 2 have no Ge."}], "members": [{"member": "0%: a dangling bond on O, backed by one Si, with Si", "note": "The stack was built round an H atom at this site, so a larger passivant may have less room than one that was there as the insulator grew. In HSE06's charge −1 the passivant has left the defect's own atoms, and bonds to Si124. In HSE06's charge −2 the passivant has left the defect's own atoms, and bonds to Si124. With the passivant: In HSE06's charge −1 and −2 every held start rebonded, so that the defect left the site at which it was made, or spread into the glass. A level to a charge that stayed includes that rearrangement, which needn't be undone when the carrier returns."}, {"member": "25%: a dangling bond on O, backed by one Si, with Si₀.₇₅Ge₀.₂₅", "note": "The stack was built round an H atom at this site, so a larger passivant may have less room than one that was there as the insulator grew. In HSE06's charge −1 the passivant has left the defect's own atoms, and bonds to Si124. In HSE06's charge −2 the passivant has left the defect's own atoms, and bonds to Si124. Bare: In HSE06 charge 0 has a partly filled orbital. With the passivant: In HSE06's charge −1 and −2 every held start rebonded, so that the defect left the site at which it was made, or spread into the glass. A level to a charge that stayed includes that rearrangement, which needn't be undone when the carrier returns."}]}]}